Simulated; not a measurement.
{"formula": "BaAgSb", "space_group": "P6_3/mmc", "property": "self-trapping of a carrier as a small polaron", "of": {"carrier": "hole"}, "method": {"name": "r²SCAN+rVV10 supercell at one k-point, searched from several distortions in PBEsol, with the carrier's self-interaction avoided by taking its energy from an orbital of the distorted, neutral cell and its forces from a run with a twentieth of it", "program": "VASP 6.6.1, with our DFT code for the permittivities", "known_error": "In 34 cases in oxides and halides, of which only three were free holes, it agreed with measurement on whether a carrier traps itself."}, "notes": ["A starting distortion around a single atom was calculated for Sb and Ag, and for no other element.", "The values leave out spin–orbit coupling.", "The remaining notes are on the crystal's structure and ground state.", "With spin–orbit coupling a gap in r²SCAN+rVV10 is usually too narrow, so it needn't be nearer the real one than the gap without."], "caution": "The crystal's structure or ground state is in some doubt; see the notes after the results.", "structure": {"cell": {"a": 4.843, "c": 9.202}, "sites": [["Ba", "2a", 0, 0, 0], ["Ag", "2c", "1/3", "2/3", 0.25], ["Sb", "2d", "1/3", "2/3", 0.75]], "relaxed_in": "r²SCAN+rVV10", "starting_structure": "a calculated one from the Materials Project"}, "values": {"trapping_energy_eV": 0.0}, "ground_state": {"method": "r²SCAN+rVV10", "program": "our DFT code", "energy_above_hull_meV_per_atom": 0, "magnetic_order": "none"}, "notes_on_the_results": {"notes": ["The supercell has 48 atoms, and its images lie 9.7 Å apart. In that cell, at one mean-value k-point, away from Γ, VASP relaxed two starting distortions with PBEsol, in which none bound the hole, and then the likeliest of them with r²SCAN+rVV10. In r²SCAN+rVV10, at that k-point, the undistorted cell's highest filled orbital is 47% on Sb, 41% on Ag and 12% on Ba, counting only what lies within spheres about the atoms.", "No self-trapped hole was found. From the likeliest starting structure it spread too far to count as localised in both functionals, even when the forces that it exerts on the atoms were artificially increased. So the trapping energy is given as 0. A large polaron, wider than the cell, isn't ruled out.", "The remaining notes are on the crystal's structure and ground state.", "In r²SCAN+rVV10, a gap as narrow as this crystal's is often half the real one, or less."]}, "run_times": {"this_property": ["Our DFT code, r²SCAN single point, 2 runs (6 atoms): 6 s (75 k-points) and 8 s (256 k-points) on 4 vCPUs (AMD EPYC).", "Our DFT code, r²SCAN single point with band energies, 3 runs (6 atoms, 196 k-points): from 7 s (bands at 18 k-points) to 11 s (bands at 84 k-points) on 4 vCPUs (AMD EPYC), summing to 25 s.", "Our DFT code, r²SCAN DFPT Γ-point phonons, permittivity and Born charges with their ground state (6 atoms, 196 k-points, 726-point k-mesh for the density and further k-points of its own for the field's response): 65 s on 16 vCPUs (AMD EPYC).", "pydefect, finite-size charge corrections: 2 s on 4 vCPUs (Intel Xeon)."]}}